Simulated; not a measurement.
{"formula": "HfTiO4", "space_group": "P1", "property": "spontaneous polarisation and its reversal", "method": {"name": "r²SCAN, by the Berry phase along a path from a relaxed non-polar structure, at 0 K", "program": "The DFT code, with our own scripts for that structure, the path, the branch and the barrier", "known_error": "The error of these figures isn't known, since our tests against measurement counted no such run."}, "notes": ["Of three far references that were found, DFT was given only the two that a learned potential, PET-OMat, chose after relaxing each itself. No value here is the potential's.", "References were sought only in the crystal's primitive cell. An antipolar order that needs a larger cell wasn't tried, and could lie far lower, even below the crystal.", "The search can miss a real ferroelectric, as in our tests it did NaNO₂, which reverses by turning its groups.", "The values leave out spin–orbit coupling.", "The remaining notes are on the crystal's structure and ground state.", "In a wide-gap oxide of Ti, V, Nb, Ta, Mo or W, the gap in r²SCAN is typically 0 to 15% below the measured edge of absorption, by our tests."], "caution": "Some of these results are doubtful; see the notes after them.", "structure": {"cell": {"a": 4.753, "b": 5.609, "c": 10.083, "alpha": 90.34, "beta": 91.18, "gamma": 90.11}, "sites": [["Hf", "1a", 0, 0, 0], ["Hf", "1a", 0.004, 0.0089, 0.4955], ["Hf", "1a", 0.0099, 0.3785, 0.7545], ["Hf", "1a", 0.5113, 0.5134, 0.4921], ["Ti", "1a", 0.0044, 0.3795, 0.2435], ["Ti", "1a", 0.5012, 0.8626, 0.7501], ["Ti", "1a", 0.5002, 0.8772, 0.2459], ["Ti", "1a", 0.5044, 0.515, 1.0023], ["O", "1a", 0.2124, 0.3056, 0.4047], ["O", "1a", 0.2282, 0.075, 0.1707], ["O", "1a", 0.2414, 0.2994, 0.9241], ["O", "1a", 0.2514, 0.0775, 0.6676], ["O", "1a", 0.2629, 0.5744, 0.1598], ["O", "1a", 0.2825, 0.5877, 0.659], ["O", "1a", 0.2755, 0.7895, 0.9046], ["O", "1a", 0.297, 0.8061, 0.4044], ["O", "1a", 0.7012, 0.8023, 0.0878], ["O", "1a", 0.7207, 0.5807, 0.8464], ["O", "1a", 0.7338, 0.7962, 0.5942], ["O", "1a", 0.7528, 0.5846, 0.327], ["O", "1a", 0.7567, 0.082, 0.3271], ["O", "1a", 0.77, 0.0725, 0.8292], ["O", "1a", 0.7727, 0.3116, 0.0832], ["O", "1a", 0.7896, 0.2965, 0.5833]], "relaxed_in": "r²SCAN", "starting_structure": "a calculated one from the Materials Project"}, "values": {"spontaneous_polarisation_μC_per_cm2": null, "switching_barrier_upper_bound_meV_per_atom": null, "polar_well_depth_upper_bound_meV_per_atom": null, "ideal_switching_field_upper_bound_MV_per_cm": null}, "ground_state": {"method": "r²SCAN", "program": "dft", "energy_above_hull_meV_per_atom": 29, "magnetic_order": "none"}, "notes_on_the_results": {"notes": ["This run failed a check, so its figures are only in these notes, as calculated, and aren't given as values. The route that was found is so long and so high that it says little of the crystal's own polarisation.", "The polarisation came out as 165 μC/cm², along [−1 0.05 0.5]. The polarisation is the change from the reference, a non-polar structure halfway to the reversed crystal, on the one branch that the Berry phase follows over 11 points of a path from there to the crystal, which are interpolated and not relaxed. It is the charge that this route carries, and one that moves other atoms, or turns whole molecules, can give another size or the opposite sign.", "Relaxed with its symmetry held, the reference has space group P-1, and came out 165 meV per atom above the crystal.", "With its own axes and origin, it has a = 5.234 Å, b = 5.676 Å, c = 11.278 Å, alpha = 84.82°, beta = 87.55° and gamma = 72.43°, with Hf at 2i (0.0281, 0.6103, 0.3601), Hf at 2i (0.4961, 0.0018, 0.7565), Ti at 1a (0, 0, 0), Ti at 1b (0, 0, 0.5), Ti at 2i (0.0135, 0.6136, 0.8717), O at 2i (0.0912, 0.6539, 0.5423), O at 2i (0.0929, 0.6444, 0.0407), O at 2i (0.2166, 0.8643, 0.8562), O at 2i (0.2391, 0.871, 0.3556), O at 2i (0.2421, 0.3687, 0.775), O at 2i (0.2507, 0.3574, 0.2527), O at 2i (0.2635, 0.0541, 0.6059) and O at 2i (0.2701, 0.0599, 0.0939).", "From the reference to the crystal, the crystal's sites move along the polarisation by Hf1 +0.93, Hf2 +0.95, Hf3 +1.66, Hf4 −0.06, Ti1 +1.63, Ti2 +0.93, Ti3 +0.90, Ti4 0.00, O1 +0.35, O2 −0.31, O3 +0.25, O4 −0.48, O5 +0.45, O6 +0.37, O7 −0.52, O8 −0.66, O9 +0.65, O10 −0.07, O11 +0.66, O12 −0.18, O13 +0.32, O14 +0.37, O15 −0.57 and O16 −0.62 Å, measured from the mean of the O atoms. The largest shift in any direction is 2.49 Å, of Hf.", "Barrier to reversal: at most 1276 meV per atom, at 40% of the way from the crystal to the reference. The points between the two are interpolated and not relaxed, so the hump may be far smaller or absent on a better path, and another route could be easier. Without the hump, the barrier would be the reference's own height.", "Ideal switching field: at most 410 MV/cm, from the path's steepest slope of the energy against the polarisation, with the whole crystal turning over at once. Real crystals switch at far lower fields, by moving the walls between domains, if they don't break down first.", "The path has a gap at every point that was calculated, and the reference's is 2.66 eV.", "The search found only far references, which take a large shear, or a shift of over 1.2 Å for some atom or 0.56 Å as a root mean square. A real crystal may well not switch by so long a route.", "A path with a barrier of over 300 meV per atom doesn't show that a field could reverse the crystal."]}, "run_times": {"this_property": ["The learned potential PET-OMat, screening of polarisation-switching paths (24 atoms, 3 paths): 34 s on 4 vCPUs (AMD EPYC).", "r²SCAN relaxation, 4 runs (24 atoms, 32 k-points): from 11 s (2 steps) to 35 s (15 steps) on 16 vCPUs (AMD EPYC), summing to 88 s.", "r²SCAN single point, 2 runs (24 atoms): 26 s (140 k-points) and 28 s (168 k-points) on 16 vCPUs (AMD EPYC).", "r²SCAN single point with band energies, 2 runs (24 atoms, 32 k-points): 10 s (bands at 15 k-points) and 24 s (bands at 131 k-points) on 16 vCPUs (AMD EPYC).", "r²SCAN single point with Berry-phase polarisation, 11 runs (24 atoms, 90 k-points): 12 to 27 s each on 16 vCPUs (AMD EPYC), summing to 3.8 min.", "Together these used 1.8 vCPU-hours."]}}